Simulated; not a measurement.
{"material": "amorphous SiO₂/largely crystalline HfO₂ with an oxide layer of 50% Ba and 50% W", "family": "dipole layers between amorphous silica and largely crystalline hafnia", "design": {"dopant": "Ba", "codopant": "W", "share": 50}, "added_cations_1e14_per_cm2": {"Ba": 3.63, "W": 3.63}, "method": "Learned potentials made this structure. NEP89 quenched the two films, and PET-MAD relaxed them, and then, with every mass set to 25 u, melted the middle of the stack at 5000 K, held it at 3200 K for 4.5 ps, cooled it to 1400 K in 9 ps and then to 100 K, and relaxed it. r²SCAN at 500 eV (PAW, Γ point, dipole correction) then relaxed it for up to 12 steps, towards 0.12 eV/Å. Atoms tagged 0 stayed where the potentials put them, and those tagged 2 moved as one body. The undoped stacks' and crystalline oxides' values were calculated beforehand in the DFT code, with the same PAW files. A threshold shift is the vacuum step of a blank, which is the same stack with a layer of HfO₂, less this stack's.", "check_against_measurements": "This method missed its check: for six elements, differences between mean shifts were 0.32 V off, where 0.25 was allowed and predicting no change gives 0.44. That supports a large change's direction, and not its size. The other quantities are unchecked. No measured shift was compared for Ba. No measured shift was compared for W.", "limits": "There is no silicon channel, gate metal or fixed charge, and the layer was put at the interface by hand. The potentials have no explicit long-range electrostatics. PET-MAD's energies favour large dipoles more than r²SCAN's do, so it probably exaggerates differences between layers. The slab's free faces can set its gap. The melt's height is fixed by an assumed volume for each oxide, which the added thickness mostly repeats.", "note": "This is one small glass. Its step scatters from glass to glass by 0.6 to 1.2 V, depending on the layer, so only the mean of many is a prediction. A state's shares are as the DFT code divides it among the atoms, and another division would give other shares.", "zero_of_the_shifts": "The blank only adds HfO₂ to HfO₂, which should shift nothing, yet its vacuum step lies 0.26 ± 0.05 V from that of the stack with no layer, for an unknown cause. So the zero of these shifts is unsure by about that much, and those from the blank were mostly more negative than the measured ones.", "threshold_shift_of_all_cells_V": {"mean": -0.804, "standard_error": 0.086, "cells": 128, "mean_from_the_stack_with_no_layer": -0.54}, "r2SCAN": {"vacuum_step_hafnia_less_silica_eV": 1.056, "slab_gap_eV": 3.009, "highest_filled_state_shares": {"O": 0.94, "Si": 0.0, "Hf": 0.04, "Ba": 0.01, "W": 0.0}, "lowest_empty_state_shares": {"O": 0.66, "Si": 0.32, "Hf": 0.0, "Ba": 0.02, "W": 0.0}, "threshold_shift_V": -2.605, "largest_force_left_eV_per_angstrom": 0.07, "dopants": {"Ba": {"effective_coordination_number": 5.27, "oxygen_bond_angstrom": 2.694, "share_of_its_oxygens_on_Si": 0.4, "share_of_its_oxygens_on_Hf": 0.3}, "W": {"effective_coordination_number": 4.16, "oxygen_bond_angstrom": 1.821, "share_of_its_oxygens_on_Si": 0.11, "share_of_its_oxygens_on_Hf": 0.47}}, "Si_O_Si_bridges": 45, "oxygens_on_one_Si": 6, "O_O_bonds": 0}, "structure_from_the_learned_potentials": {"cell_angstrom": [10.5, 10.5, 30.0], "elements": "O O Si O O O O O O O Si O O O Si Si O O Si Si O O Si Si O O Si O Si Si O Si Si Si Si Si O Si Si O Si O Si O O O O O Si O O O O O O Si O O O O O O O Si O O Si O O O O O Hf O O Hf O O O O O Hf Hf Hf O Hf O O O O Hf O O O Hf O O Hf Hf O O O O O O O Hf O O O Hf Hf Hf O O O O O O O O Hf O O O Hf Hf Hf O Hf O Hf O O Hf O O O O Hf Hf Hf O O O O Ba O O O O Ba O O O O W W O W O O O O Ba O W Ba", "tags": "010111010010110100001001011111000111000000000101000011110111110111111000211212212211112222212211112211211212211121122121221121121222211211221221111111111111111111111111", "positions_angstrom": [[8.918, 8.432, 8.214], [3.167, 0.091, 12.125], [9.775, 1.052, 6.98], [7.99, 10.302, 9.961], [9.718, 8.374, 10.734], [5.408, 0.46, 10.732], [4.837, 8.443, 7.812], [9.283, 5.959, 12.924], [6.283, 1.078, 8.428], [0.777, 1.049, 6.393], [2.514, 6.14, 13.387], [5.702, 6.305, 5.383], [0.827, 0.572, 11.04], [4.943, 6.674, 9.846], [7.134, 6.383, 6.256], [1.908, 1.128, 12.158], [3.78, 4.45, 5.128], [2.109, 9.531, 5.268], [1.842, 8.138, 6.109], [5.511, 2.351, 7.782], [2.384, 2.627, 11.766], [2.535, 3.349, 7.082], [4.111, 5.93, 5.779], [8.498, 3.387, 10.252], [6.579, 3.515, 7.559], [4.933, 8.542, 11.635], [0.33, 1.538, 9.814], [0.751, 4.814, 11.485], [10.49, 4.854, 12.964], [8.504, 8.764, 9.784], [4.159, 5.885, 7.403], [8.142, 3.76, 7.281], [2.794, 3.078, 8.651], [10.429, 2.104, 14.302], [2.267, 4.172, 11.323], [7.7, 5.37, 12.609], [8.94, 2.442, 6.681], [2.239, 0.499, 5.966], [9.228, 8.556, 6.623], [8.087, 7.658, 5.854], [5.133, 6.892, 8.246], [8.111, 5.044, 6.256], [3.501, 2.99, 5.818], [4.367, 2.756, 8.851], [4.866, 2.257, 6.308], [9.945, 2.685, 10.515], [2.849, 6.98, 5.46], [6.602, 6.528, 12.136], [3.508, 9.333, 8.141], [3.264, 0.193, 7.247], [6.653, 6.576, 7.798], [2.259, 8.384, 7.678], [7.113, 7.977, 10.071], [8.093, 4.535, 11.27], [1.147, 1.192, 13.594], [4.256, 9.92, 11.114], [0.204, 7.961, 6.166], [2.529, 4.332, 9.707], [7.338, 2.282, 10.419], [1.144, 5.376, 13.961], [3.197, 5.098, 12.259], [6.938, 6.887, 18.035], [8.663, 4.085, 8.792], [6.78, 0.846, 9.958], [3.373, 9.543, 9.738], [7.182, 4.734, 13.921], [5.926, 7.413, 10.977], [1.733, 1.97, 9.118], [1.906, 2.683, 17.948], [9.102, 10.183, 6.371], [2.8, 1.732, 5.035], [9.939, 0.973, 8.6], [10.333, 8.004, 24.538], [1.501, 7.935, 15.469], [1.58, 0.057, 21.297], [6.832, 2.756, 24.541], [1.469, 5.196, 21.394], [1.585, 4.049, 24.912], [3.332, 1.28, 23.151], [5.073, 10.188, 21.358], [10.331, 9.255, 22.955], [3.332, 2.754, 24.538], [8.605, 1.181, 19.523], [10.371, 9.276, 20.838], [8.057, 8.831, 14.857], [6.726, 3.555, 20.938], [8.583, 1.61, 24.965], [3.332, 6.531, 23.153], [6.834, 6.53, 23.152], [8.581, 9.299, 24.913], [8.583, 5.418, 23.44], [10.374, 0.104, 19.27], [10.333, 6.533, 23.149], [1.581, 1.608, 24.963], [1.53, 1.271, 19.476], [8.48, 2.04, 17.383], [5.086, 2.523, 21.218], [10.316, 3.924, 20.843], [3.333, 8.004, 24.54], [5.082, 1.608, 24.964], [8.776, 4.743, 17.47], [6.289, 0.561, 15.396], [10.332, 1.282, 23.152], [0.026, 5.285, 19.222], [4.098, 8.429, 16.356], [5.083, 6.858, 24.965], [5.279, 6.556, 19.404], [6.832, 9.254, 22.956], [10.332, 4.005, 22.958], [1.744, 2.717, 20.831], [8.375, 6.313, 19.312], [0.235, 3.783, 17.428], [6.834, 8.003, 24.54], [3.622, 7.188, 20.446], [8.648, 5.166, 21.173], [5.078, 4.049, 24.913], [8.579, 4.05, 24.915], [6.843, 2.312, 19.179], [6.833, 1.281, 23.153], [7.314, 10.231, 19.058], [8.585, 6.858, 24.965], [5.082, 0.168, 23.44], [1.462, 8.104, 20.813], [4.282, 2.972, 18.662], [3.332, 4.004, 22.955], [3.561, 3.7, 20.874], [6.706, 9.208, 20.645], [1.581, 0.169, 23.437], [3.16, 5.007, 19.362], [5.082, 5.419, 23.44], [5.082, 9.298, 24.913], [8.581, 0.17, 23.44], [6.832, 4.003, 22.957], [2.97, 10.464, 19.125], [3.383, 9.197, 20.675], [1.58, 9.299, 24.911], [10.05, 3.335, 13.296], [8.555, 10.335, 21.276], [3.333, 9.253, 22.955], [10.333, 2.754, 24.541], [1.766, 6.423, 19.776], [1.582, 5.419, 23.44], [1.581, 6.858, 24.965], [5.165, 5.13, 21.208], [2.137, 7.432, 18.034], [6.805, 4.715, 19.217], [10.415, 8.582, 13.487], [1.753, 5.009, 16.948], [0.208, 2.73, 15.729], [10.214, 2.682, 19.152], [9.228, 0.994, 14.37], [6.271, 6.433, 15.532], [3.73, 3.204, 15.932], [3.474, 6.304, 14.676], [5.127, 8.656, 19.366], [6.88, 7.189, 20.552], [3.405, 3.981, 17.422], [7.427, 3.468, 17.748], [6.265, 3.63, 16.504], [7.619, 0.002, 14.416], [2.009, 7.414, 12.542], [8.589, 2.565, 21.062], [9.4, 7.905, 19.81], [4.276, 5.742, 17.258], [5.118, 0.373, 17.716], [7.105, 10.408, 12.776], [2.838, 7.227, 16.368], [1.34, 7.238, 10.111]]}, "structure_after_r2SCAN": {"cell_angstrom": [10.5, 10.5, 30.0], "elements": "O O Si O O O O O O O Si O O O Si Si O O Si Si O O Si Si O O Si O Si Si O Si Si Si Si Si O Si Si O Si O Si O O O O O Si O O O O O O Si O O O O O O O Si O O Si O O O O O Hf O O Hf O O O O O Hf Hf Hf O Hf O O O O Hf O O O Hf O O Hf Hf O O O O O O O Hf O O O Hf Hf Hf O O O O O O O O Hf O O O Hf Hf Hf O Hf O Hf O O Hf O O O O Hf Hf Hf O O O O Ba O O O O Ba O O O O W W O W O O O O Ba O W Ba", "tags": "010111010010110100001001011111000111000000000101000011110111110111111000211212212211112222212211112211211212211121122121221121121222211211221221111111111111111111111111", "positions_angstrom": [[8.918, 8.432, 8.214], [3.161, 0.129, 12.126], [9.775, 1.052, 6.98], [7.991, 10.341, 9.939], [9.666, 8.402, 10.746], [5.373, 0.486, 10.697], [4.837, 8.443, 7.812], [9.314, 6.003, 12.874], [6.283, 1.078, 8.428], [0.777, 1.049, 6.393], [2.539, 6.183, 13.35], [5.702, 6.305, 5.383], [0.835, 0.599, 11.042], [4.945, 6.674, 9.842], [7.134, 6.383, 6.256], [1.909, 1.177, 12.164], [3.78, 4.45, 5.128], [2.109, 9.531, 5.268], [1.842, 8.138, 6.109], [5.511, 2.351, 7.782], [2.389, 2.662, 11.724], [2.535, 3.349, 7.082], [4.111, 5.93, 5.779], [8.487, 3.403, 10.263], [6.579, 3.515, 7.559], [4.915, 8.567, 11.621], [0.326, 1.55, 9.817], [0.748, 4.834, 11.432], [10.508, 4.887, 12.926], [8.475, 8.796, 9.779], [4.159, 5.885, 7.403], [8.142, 3.76, 7.281], [2.794, 3.078, 8.651], [10.41, 2.167, 14.285], [2.273, 4.211, 11.288], [7.73, 5.426, 12.592], [8.94, 2.442, 6.681], [2.239, 0.499, 5.966], [9.228, 8.556, 6.623], [8.087, 7.658, 5.854], [5.133, 6.892, 8.246], [8.111, 5.044, 6.256], [3.501, 2.99, 5.818], [4.367, 2.756, 8.851], [4.866, 2.257, 6.308], [9.931, 2.692, 10.506], [2.849, 6.98, 5.46], [6.643, 6.589, 12.1], [3.508, 9.333, 8.141], [3.264, 0.193, 7.247], [6.653, 6.576, 7.798], [2.259, 8.384, 7.678], [7.055, 8.048, 10.016], [8.095, 4.58, 11.244], [1.151, 1.26, 13.592], [4.234, 9.946, 11.112], [0.204, 7.961, 6.166], [2.526, 4.348, 9.665], [7.313, 2.312, 10.414], [1.184, 5.376, 13.899], [3.206, 5.164, 12.179], [6.944, 6.895, 17.986], [8.663, 4.085, 8.792], [6.766, 0.866, 9.972], [3.362, 9.563, 9.729], [7.215, 4.785, 13.897], [5.913, 7.447, 10.963], [1.722, 1.977, 9.1], [1.903, 2.736, 17.901], [9.102, 10.183, 6.371], [2.8, 1.732, 5.035], [9.939, 0.973, 8.6], [10.332, 8.002, 24.488], [1.463, 7.82, 15.438], [1.569, 0.08, 21.224], [6.831, 2.754, 24.49], [1.476, 5.187, 21.339], [1.584, 4.047, 24.862], [3.331, 1.278, 23.101], [5.069, 10.216, 21.301], [10.33, 9.253, 22.904], [3.332, 2.752, 24.488], [8.593, 1.17, 19.482], [10.382, 9.276, 20.791], [7.988, 8.914, 14.719], [6.727, 3.558, 20.891], [8.582, 1.608, 24.915], [3.331, 6.529, 23.103], [6.833, 6.528, 23.102], [8.58, 9.297, 24.862], [8.582, 5.416, 23.39], [10.368, 0.095, 19.21], [10.332, 6.531, 23.099], [1.58, 1.606, 24.913], [1.517, 1.258, 19.414], [8.359, 1.989, 17.262], [5.068, 2.55, 21.15], [10.311, 3.897, 20.792], [3.332, 8.003, 24.49], [5.081, 1.606, 24.914], [8.78, 4.731, 17.395], [6.234, 0.622, 15.285], [10.331, 1.28, 23.102], [0.064, 5.254, 19.154], [4.056, 8.394, 16.333], [5.082, 6.856, 24.914], [5.295, 6.566, 19.384], [6.831, 9.252, 22.906], [10.331, 4.004, 22.908], [1.735, 2.731, 20.738], [8.389, 6.325, 19.271], [0.268, 3.865, 17.421], [6.833, 8.001, 24.489], [3.626, 7.191, 20.416], [8.661, 5.167, 21.101], [5.077, 4.047, 24.863], [8.578, 4.048, 24.864], [6.856, 2.326, 19.138], [6.832, 1.279, 23.103], [7.302, 10.226, 19.016], [8.584, 6.856, 24.915], [5.081, 0.166, 23.39], [1.489, 8.121, 20.796], [4.297, 2.948, 18.565], [3.331, 4.003, 22.905], [3.549, 3.727, 20.835], [6.701, 9.22, 20.624], [1.58, 0.167, 23.387], [3.172, 5.021, 19.292], [5.081, 5.417, 23.39], [5.081, 9.297, 24.863], [8.58, 0.168, 23.39], [6.831, 4.002, 22.907], [2.974, 10.482, 19.062], [3.384, 9.211, 20.637], [1.58, 9.297, 24.861], [10.042, 3.376, 13.248], [8.557, 10.321, 21.215], [3.332, 9.251, 22.905], [10.332, 2.752, 24.49], [1.774, 6.437, 19.768], [1.581, 5.417, 23.39], [1.58, 6.856, 24.915], [5.172, 5.142, 21.143], [2.112, 7.461, 18.017], [6.819, 4.715, 19.164], [10.44, 8.624, 13.598], [1.783, 5.065, 16.855], [0.176, 2.789, 15.706], [10.172, 2.673, 19.064], [9.213, 1.049, 14.302], [6.242, 6.478, 15.537], [3.704, 3.216, 15.852], [3.52, 6.33, 14.603], [5.128, 8.659, 19.339], [6.914, 7.203, 20.502], [3.424, 3.973, 17.362], [7.425, 3.472, 17.678], [6.24, 3.724, 16.462], [7.574, 0.098, 14.309], [1.995, 7.454, 12.512], [8.596, 2.556, 21.025], [9.488, 7.871, 19.736], [4.253, 5.766, 17.178], [5.138, 0.356, 17.696], [7.079, 10.553, 12.656], [2.818, 7.164, 16.379], [1.263, 7.254, 10.143]]}, "run_times": ["melt and quench of 2 cells with the learned potential PET-MAD, 64 runs (168 atoms): 2,217 to 6,016 s each on 4 vCPUs (AMD EPYC, Intel Xeon).", "r²SCAN relaxation, 128 runs (168 atoms): 144 to 1,282 s each on 16 vCPUs (AMD EPYC, Intel Xeon).", "HSE06 single point, 4 runs (168 atoms): 447 to 1,241 s each on 16 vCPUs (AMD EPYC, Intel Xeon)."]}